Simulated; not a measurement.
{"formula": "Ti3SnO7", "space_group": "P2_1/m", "property": "Seebeck coefficient against doping and temperature", "of": {"carriers": "holes"}, "method": {"name": "Boltzmann equation at a constant relaxation time, on HSE06's bands with spin–orbit coupling, as our own script fitted them to its levels and r²SCAN's", "program": "The DFT code and BoltzTraP2 26.3.1", "known_error": "In our only tests with gaps over 1 eV in r²SCAN, on three oxides and TiCoSb, whose gaps reach 2.2 eV, it fell short of all 14 measured coefficients, typically by a third. Our checks add no k-points between the lines that a note describes, so a value can occasionally be off by several times what they show, above all where many bands cross near an edge, as in a supercell."}, "notes": ["Each mass is that of one parabolic band with as many holes and the same conductivity or Seebeck coefficient.", "While one sign of carrier conducts, the coefficient depends on how the relaxation time changes with energy, and not on its length. The second set of values has scattering in proportion to the density of states, which in doped crystals missed measurements by more, nearly always falling short, and sometimes had the wrong sign.", "Doping only moves the Fermi level in the static crystal's bands, which is crude at 10²¹ per cm³. Phonon drag and polarons are left out, and whether the crystal can be so doped or so heated isn't calculated.", "The remaining notes are on the crystal's structure and ground state.", "The gap in r²SCAN is typically 20 to 30% too narrow, by our tests."], "caution": "Some of these results are doubtful; see the notes after them.", "values": {"net_doping_per_cm3": [1e+18, 1e+19, 1e+20, 1e+21], "seebeck_coefficient_microvolt_per_K": {"300 K": [709, 511, 314, 124], "600 K": [764, 565, 367, 168], "900 K": [789, 590, 392, 191]}, "seebeck_coefficient_with_scattering_by_density_of_states_microvolt_per_K": {"300 K": [685, 487, 291, 118], "600 K": [768, 570, 372, 182], "900 K": [822, 623, 425, 234]}, "seebeck_coefficient_by_axis_microvolt_per_K": {"best conducting": {"300 K": [712, 514, 317, 128], "600 K": [767, 569, 370, 171], "900 K": [792, 593, 394, 194]}, "second": {"300 K": [682, 483, 285, 86], "600 K": [733, 534, 336, 136], "900 K": [760, 561, 363, 162]}, "third": {"300 K": [null, null, null, 129], "600 K": [766, 567, 368, 164], "900 K": [785, 586, 387, 184]}}, "conductivity_over_relaxation_time_1e18_per_ohm_m_s": {"300 K": [0.0093, 0.093, 0.92, 8.1], "600 K": [0.0072, 0.072, 0.72, 6.6], "900 K": [0.006, 0.06, 0.6, 5.5]}, "conductivity_over_relaxation_time_by_axis_1e18_per_ohm_m_s": {"best conducting": {"300 K": [0.024, 0.24, 2.4, 21], "600 K": [0.019, 0.19, 1.9, 18], "900 K": [0.016, 0.16, 1.6, 15]}, "second": {"300 K": [0.0034, 0.034, 0.33, 2.4], "600 K": [0.0021, 0.021, 0.2, 1.6], "900 K": [0.0015, 0.015, 0.15, 1.3]}, "third": {"300 K": [null, null, null, 0.71], "600 K": [0.00059, 0.0059, 0.058, 0.54], "900 K": [0.00048, 0.0048, 0.048, 0.44]}}, "fermi_level_below_the_valence_band_top_eV": {"300 K": [-0.16, -0.1, -0.04, 0.04], "600 K": [-0.36, -0.25, -0.12, 0.01], "900 K": [-0.58, -0.41, -0.22, -0.03]}, "conductivity_mass_in_electron_masses": {"300 K": [3.0, 3.0, 3.1, 3.5], "600 K": [3.9, 3.9, 3.9, 4.3], "900 K": [4.7, 4.7, 4.7, 5.1]}, "seebeck_mass_in_electron_masses": {"300 K": [5.3, 5.3, 5.3, 4.7], "600 K": [4.1, 4.1, 4.0, 3.6], "900 K": [3.3, 3.3, 3.3, 3.0]}, "highest_power_factor_over_relaxation_time_1e10_W_per_m_K2_s": {"300 K": 14, "600 K": 19, "900 K": 20}, "doping_at_that_power_factor_per_cm3": {"300 K": 5e+20, "600 K": 8e+20, "900 K": 1e+21}, "seebeck_coefficient_at_that_power_factor_microvolt_per_K": {"300 K": 176, "600 K": 188, "900 K": 191}, "gap_of_these_bands_eV": 2.52}, "structure": {"cell": {"a": 6.561, "b": 3.779, "c": 10.748, "beta": 97.94}, "sites": [["Ti", "2e", 0.0485, 0.25, 0.3951], ["Ti", "2e", 0.1942, 0.25, 0.0649], ["Ti", "2e", 0.7497, 0.25, 0.156], ["Sn", "2e", 0.5007, 0.25, 0.6385], ["O", "2e", 0.0688, 0.25, 0.2169], ["O", "2e", 0.2397, 0.25, 0.8818], ["O", "2e", 0.3422, 0.25, 0.4505], ["O", "2e", 0.458, 0.25, 0.1235], ["O", "2e", 0.7484, 0.25, 0.3271], ["O", "2e", 0.8567, 0.25, 0.9806], ["O", "2e", 0.9684, 0.25, 0.5727]], "relaxed_in": "r²SCAN", "starting_structure": "a guess, made by putting other elements into another crystal's structure, and relaxing or resizing it with learned potentials"}, "ground_state": {"method": "r²SCAN", "program": "dft", "energy_above_hull_meV_per_atom": 36, "magnetic_order": "none"}, "notes_on_the_results": {"notes": ["The bands are r²SCAN's, corrected by a fit to HSE06's own levels at 38 k-points. Near the edges the fit misses a point that is left out of it by about 4 meV, on average.", "The bands have a gap of 2.52 eV, against a gap of 1.67 eV in r²SCAN with spin–orbit coupling.", "Within 0.3 eV of their top, the valence bands have maxima at a point near k = (0.5, 0.45, −0.5) (2 valleys) and at the zone-boundary point k = (0.5, 0, −0.5) (one valley, 0.23 eV lower). Here k is in the reciprocal axes of the conventional cell. Valleys with a barrier of under 15 meV between them count as one. Where two bands cross, the interpolation can make the crossing look like a valley.", "The sums count the calculated bands' states within 1.2 eV of the band edges, with BoltzTraP2's limit on the Fermi function's argument (fd._FD_XMAX) set to 60. For the second set, our script finds the mean squared velocity at each energy in bins of 0.005 meV, on up to eight randomly shifted k-meshes.", "BoltzTraP2 interpolated the bands from 603 k-points that symmetry leaves distinct, and misses further points near the edges by about 2 meV. The crystal's lattice planes lie up to 10.6 Å apart, so each k-point near a band edge was put on a line of 12 across the zone, at right angles to those planes. As a check, the sums were repeated with lines of half as many, and with a Fourier series that is smoother from one line to the next, each time with other random shifts. That changes the given tables of Seebeck coefficients and conductivities by 3% or less, with a coefficient's size taken as at least 86 μV/K and at most 500. Any that it changes by over 5%, or doesn't give, is null, as is an axis's coefficient wherever its conductivity is. So is any mass or power factor that rests on one, or itself changes by over 10%, or whose best doping isn't settled.", "The values without an axis are for grains of all orientations side by side. In so low a symmetry the axes are the conductivity's principal ones, which are found anew at each doping and temperature. It can conduct under 5% as well along the third as it does at best, so the coefficient there is of little use.", "The highest power factor is sought among the dopings of 10¹⁷ to 10²¹ per cm³ that give the coefficient the carriers' own sign, and leave the Fermi level within 0.5 eV of the gap. At 900 K it is still rising at one of those limits."]}, "run_times": {"this_property": ["r²SCAN+SOC single point with band energies, 13 runs (22 atoms, 36 k-points): from 17 s (bands at 8 k-points) to 2.3 min (bands at 71 k-points) on 16 vCPUs, summing to 12 min.", "Gaussian-process model of a hybrid's correction to the bands, 3 runs: 2 to 3 s each on 4 vCPUs (AMD EPYC), summing to 7 s.", "HSE06+SOC single point with band energies, 4 runs (22 atoms, 18 k-points, light settings): from 1.7 min (bands at 6 k-points) to 1.8 min (bands at 9 k-points) on 32 vCPUs (AMD EPYC), summing to 6.9 min.", "BoltzTraP2, band interpolation and Boltzmann transport, 3 runs (22 atoms, 14 bands): from 18 s to 21 s (both of those: 603 irreducible k-points) on 4 vCPUs (AMD EPYC), summing to 59 s.", "BoltzTraP2, band interpolation and search for valleys (22 atoms, 14 bands, 326 irreducible k-points): 5 s on 4 vCPUs (AMD EPYC).", "Together these used 7.1 vCPU-hours."]}}